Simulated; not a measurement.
{"formula": "MgBe2S3", "space_group": "Cc", "property": "point defect", "of": {"defect": "Li on Mg's site"}, "method": {"name": "HSE06 supercell at one k-point, with the atoms held where r²SCAN left them after a search in PBEsol, and corrected for its size", "program": "VASP 6.6.1, with our DFT code for the band gap and the permittivities, and pydefect 0.10.1 for the correction", "known_error": "Only two deep acceptors' levels were checked, which were 0.06 and 0.13 eV deeper than measured; it binds localised holes less deeply than our study in r²SCAN, by up to 2 eV in the widest gaps."}, "notes": ["Charges from +1 to −1 were calculated, in a supercell of 48 atoms whose images lie 9.5 Å apart. There, at one mean-value k-point, away from Γ, VASP relaxed ten defect structures with PBEsol, and then, with r²SCAN, the best at each charge that the defect held. A relaxation stops, often at its first step in the second functional, once it is predicted to gain under 4 meV more in the first or 8 meV in the second, and that gain is counted. One that runs out of steps may have up to 50 meV left. The size correction (after Kumagai and Oba) uses a static permittivity of 7.2 to 7.5 by axis.", "This Li has no valence electron left to give once the defect's charge is −1, so at +1 the further holes are on the host's atoms. Only the nearest neighbours are listed, so longer bonds may be left out.", "The remaining notes are on the crystal's structure and ground state.", "The gap in r²SCAN is typically 20 to 30% too narrow, by our tests."], "caution": "Some of these results are doubtful; see the notes after them.", "values": {"host_band_gap_eV": 4.12, "stable_charges": null, "transition_levels": [{"charges": "+1/-1", "above_valence_band_eV": null, "below_conduction_band_eV": null}]}, "structure": {"cell": {"a": 6.264, "b": 10.977, "c": 6.203, "beta": 108.31}, "sites": [["Mg", "4a", 0, 0.0883, 0], ["Be", "4a", 0.0028, 0.4168, 0.994], ["Be", "4a", 0.4956, 0.243, 0.9931], ["S", "4a", 0.3538, 0.3978, 0.0944], ["S", "4a", 0.3583, 0.2302, 0.627], ["S", "4a", 0.4072, 0.0803, 0.1303]], "relaxed_in": "r²SCAN", "starting_structure": "a calculated one from the Alexandria database"}, "ground_state": {"method": "r²SCAN", "program": "our DFT code", "energy_above_hull_meV_per_atom": 66, "magnetic_order": "none"}, "notes_on_the_results": {"notes": ["VASP then ran HSE06 on three of the defect's structures and on the perfect cell, with the atoms held. Those are the states that were stable in r²SCAN or might become so, and the hybrid hasn't tested any other charge. The valence-band top is the perfect cell's highest level, moved by r²SCAN's step from its k-point to the true top, and the gap of 4.1 eV is HSE06's by our DFT code.", "As the Fermi level rises through the gap, the defect's charge seems to go from +1 to −1. (+1/−1) isn't settled: at a charge of 0, the study in r²SCAN, with self-interaction taken out, traps its hole, and the hybrid binds it less than that study does, and by under 0.6 eV if at all, on a structure from that study. Whatever that state's energy, the charges +1 and −1 cross 0.68 eV above the valence-band top and 3.43 eV below the conduction-band bottom, so the acceptor level is at least that deep. The charge of +1 may not be stable at all, since the state at a charge of 0 may lie lower.", "Counting from the valence-band top, the study from r²SCAN's energies, in the same gap, has (+1/0) unsettled at 0.31 eV; (0/−1) at 0.97 eV. That study's energy at a charge of 0 isn't plain r²SCAN's, whose self-interaction tends to spread a carrier. The trapped hole's energy is taken from its orbital, as calculated in the same structure without that carrier.", "At a charge of −1, it has 4 S at 2.33 to 2.39 Å, where Mg had 4 S at 2.40 to 2.43 Å. At a charge of +1, it has 4 S at 2.34 to 2.57 Å, where Mg had 4 S at 2.40 to 2.43 Å, and one S atom has moved 1.3 Å off its site, and two S have formed a bond of 2.10 Å.", "With self-interaction taken out, the study in r²SCAN traps a hole 0.97 eV from the valence-band top, at a charge of 0. Methods can differ by half an eV or more on such a carrier, even on one structure.", "These further numbers aren't settled. A state at a charge of 0 isn't counted, since a carrier is bound less than in r²SCAN with its self-interaction taken out. If it is counted, then by HSE06's own states, at +1, 0 and −1, the metastable (0/−1) lies 0.54 eV above the valence-band top. The energy of so spread a hole depends on the cell. At its one k-point, the perfect crystal's highest filled level lies 0.09 eV below the valence-band top, and the hole gains up to 0.16 eV by exchange with itself.", "HSE06 often makes so wide a gap too narrow, by a few tenths of an eV or, in the widest, by over 2 eV, so levels may lie further from one edge or both than is given, and one just inside the true gap may be missed."]}, "run_times": {"this_property": ["Our DFT code, r²SCAN single point (12 atoms, 60 k-points): 6 s on 4 vCPUs (AMD EPYC).", "Our DFT code, HSE06 single point with band energies (12 atoms, 3×3×3 k-mesh, bands at 2 k-points): 29 s on 16 vCPUs (AMD EPYC).", "Our DFT code, r²SCAN single point with band energies (12 atoms, 108 k-points, bands at 4 k-points): 7 s on 16 vCPUs (Intel Xeon).", "Our DFT code, r²SCAN DFPT Γ-point phonons, permittivity and Born charges with their ground state (12 atoms, 60 k-points, further k-points of its own for the field's response): 31 s on 16 vCPUs (Intel Xeon).", "pydefect, finite-size charge corrections, 18 runs: 2 s each on 4 vCPUs, summing to 36 s.", "Its runs, timed or not, include those on the perfect crystal, and the semilocal search for the defect's structures."]}}